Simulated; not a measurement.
{"formula": "NaSrSb", "space_group": "P-62m", "property": "spin–orbit splittings at the band edges", "method": {"name": "r²SCAN with spin–orbit coupling", "program": "dft", "known_error": "In our tests on 11 semiconductors with no atom heavier than tellurium, r²SCAN's split-off energies were typically 5% under the measured ones (in Carrier and Wei, arXiv:cond-mat/0403409), while its gaps are usually too narrow, and its spin splittings have had only one test against measurement (Sakano et al., arXiv:1205.3005)."}, "notes": ["The bands, and so the gap, were made self-consistent with spin–orbit coupling, with no atom moved.", "The remaining notes are on the crystal's structure and ground state.", "The gap in r²SCAN+rVV10 is typically 20 to 30% too narrow, by our tests.", "With spin–orbit coupling a gap in r²SCAN+rVV10 is usually too narrow, so it needn't be nearer the real one than the gap without."], "caution": "Some of these results are doubtful; see the notes after them.", "values": {"r²SCAN_gap_without_the_coupling_eV": 1.43, "r²SCAN_gap_with_the_coupling_eV": 1.31, "valence_top_at": "Γ", "conduction_bottom_at": "Γ", "valence_spin_splitting_meV": 0, "valence_spin_splitting_coefficient_α_eV_Å": "under 0.05", "conduction_spin_splitting_meV": 0, "conduction_spin_splitting_coefficient_α_eV_Å": "under 0.05"}, "structure": {"cell": {"a": 8.21, "c": 4.85}, "sites": [["Na", "3f", 0.241, 0, 0], ["Sr", "3g", 0.5819, 0, 0.5], ["Sb", "1b", 0, 0, 0.5], ["Sb", "2c", "1/3", "2/3", 0]], "relaxed_in": "r²SCAN+rVV10", "starting_structure": "a calculated one, made by putting other elements into a structure from the Materials Project or the Crystallography Open Database and relaxing it with the learned potential PET-OMat"}, "ground_state": {"method": "r²SCAN+rVV10", "program": "dft", "energy_above_hull_meV_per_atom": 0, "magnetic_order": "none"}, "notes_on_the_results": {"notes": ["Without the coupling, the valence edge at Γ has three levels within 165 meV. With it, the second pair of levels there lies 130 meV lower than the first, and the third 467 meV lower. The closest fit to one threefold level has a split-off energy of 382 meV. That doesn't count as a value, since without the coupling another level lies only 189 meV beyond them, and may be among those pairs.", "Without the coupling, the conduction edge isn't a threefold level that lies clear of the other bands, so it gets no split-off energy.", "Spins at the valence edge: the band's two branches lie within 1 meV of each other. Near Γ they have no splitting that is linear in k, or one with a coefficient under 0.05 eV Å.", "Spins at the conduction edge: the band's two branches lie within 1 meV of each other. Near Γ they have no splitting that is linear in k, or one with a coefficient under 0.05 eV Å."]}, "run_times": {"this_property": ["r²SCAN single point, 2 runs (9 atoms): 6 s (45 k-points) and 9 s (200 k-points) on 4 vCPUs (AMD EPYC).", "r²SCAN single point with band energies, 2 runs (9 atoms, 45 k-points): 7 s (bands at 3 k-points) and 17 s (bands at 49 k-points) on 4 vCPUs (AMD EPYC).", "r²SCAN+SOC single point with band energies (9 atoms, 45 k-points, with a search for the band edges over many further k-points): 36 s on 16 vCPUs (Intel Xeon).", "Together these used 12 vCPU-minutes."]}}